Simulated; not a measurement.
{"material": "amorphous Al₄₇B₃₁Y₂₂ oxide", "family": "silicate glasses and oxynitrides", "design": {"base": "Al", "second": "B", "second_percent": 31, "third": "Y", "third_percent": 22, "fourth": null, "fourth_percent": 0, "nitrogen": 0}, "nominal_atomic_percent": {"Al": 18.8, "B": 12.4, "O": 60.0, "Y": 8.8}, "method": "One cell of this glass, which learned potentials quenched from the melt and DFT then relaxed. One cell's values scatter about the glass's. Springs kept the hot anions from pairing. So fast a quench leaves more disorder than a real glass has, and the composition may really crystallise or unmix. VASP then calculated the cells in r²SCAN+rVV10 at one k-point, without spin. A cell counts as relaxed if no force is over 0.15 eV/Å. A learned potential proposes how the ions follow a strain or a field, and directions in which it slides are pinned. That can leave one cell's modulus a fifth too high. The moduli are Voigt's averages, an upper bound. Neighbours are counted within 1.32 times the cation's usual distance to its three nearest anions, and their means are over the cations. The mean bond length averages each kind of bond's median. The formation energy is from the elements' crystals and molecules, whose runs had their own cutoff and k-meshes, with no correction. The electrons' responses are plain r²SCAN's. The spectrum is of independent electrons on a finer mesh, with the empty bands raised by HSE06's shift. Tauc's line is fitted where α is 30,000 to 200,000 per cm, and no gap is given where it ends well below the cells' lowest transitions. The index is at 633 nm, from ε∞ in a finite field, with that spectrum's dispersion.", "check_against_measurements": {"summary": "Against measurements on dense films and bulk glasses of oxides and oxynitrides, this method's mean error, and its root-mean-square error in a change, were: density 1% low and 5% (45 cases); Young's modulus 18% low and 21% (29 cases); index 1% high and 3% (34 cases); dielectric constant κ 3% low and 37% (76 cases); Tauc gap 13% low and 23% (31 cases, and 1 with no value). Over amorphous materials of all sorts, they were 1% high and 2% for 50 bond lengths, and 1% high and 13% for 53 coordination numbers. No formation energy or thermal conductivity was compared.", "properties": {"density": {"bar": "met", "least_change_taken_as_resolved": "12%"}, "Young's modulus": {"bar": "missed, with an error in a change of 21% (23% among films), against a bar of 11% and 64% for predicting no change", "least_change_taken_as_resolved": "26%"}, "refractive index": {"bar": "missed, with an error in a change of 4.1% among films, against a bar of 3.5% and 19% for predicting no change", "least_change_taken_as_resolved": "7%"}, "dielectric constant κ": {"bar": "missed, with an error in a change of 37% (45% among films), against a bar of 15% and 90% for predicting no change", "least_change_taken_as_resolved": "57%"}, "Tauc gap": {"bar": "missed, with an error in a change of 23%, against a bar of 9% and 39% for predicting no change", "least_change_taken_as_resolved": "26%"}, "mean bond length": {"bar": "missed, with an error in a change of 2.7% among films, against a bar of 2% and 22% for predicting no change", "least_change_taken_as_resolved": "4%"}, "mean coordination number": {"bar": "missed, with an error in a change of 13% (15% among films), against a bar of 10% and 69% for predicting no change", "least_change_taken_as_resolved": "17%"}}}, "atoms_in_the_cell": {"Al": 18, "B": 13, "O": 60, "Y": 9}, "density_g_per_cm3": 3.359, "youngs_modulus_gpa": 81.772, "mean_coordination": 4.525, "mean_bond_length_angstrom": 1.889, "formation_energy_ev_per_atom": -3.163, "static_dielectric_constant": 10.585, "refractive_index": 1.693, "tauc_gap_ev": 6.15, "bulk_modulus_gpa": 79.265, "shear_modulus_gpa": 30.786, "electronic_dielectric_constant": 2.82, "hse06_gap_between_levels_at_gamma_ev": 5.56, "failures": [], "structure_from_the_learned_potential": {"cubic_cell_side_angstrom": 10.571, "positions_angstrom": {"Al": [[8.738, 2.819, 8.408], [7.543, 10.379, 3.451], [8.761, 4.776, 10.559], [0.907, 10.395, 1.723], [10.511, 4.438, 2.664], [2.474, 0.569, 9.534], [0.511, 5.673, 5.3], [5.07, 7.68, 0.21], [8.211, 4.739, 4.271], [0.609, 8.43, 4.169], [7.076, 5.256, 1.811], [10.383, 4.792, 7.953], [2.169, 8.527, 10.128], [6.957, 10.011, 0.504], [6.28, 2.58, 3.956], [9.218, 9.352, 9.266], [5.693, 10.275, 5.692], [6.813, 7.759, 4.163]], "B": [[1.255, 1.764, 3.563], [6.891, 10.317, 8.283], [10.402, 1.108, 10.048], [2.768, 5.319, 2.694], [3.842, 3.198, 2.506], [9.652, 10.126, 5.382], [4.35, 4.728, 8.671], [10.549, 7.078, 9.538], [3.31, 9.529, 4.53], [2.478, 4.829, 7.059], [4.689, 6.678, 2.731], [5.97, 6.58, 8.527], [6.919, 3.202, 6.466]], "O": [[5.745, 3.026, 5.73], [10.111, 6.015, 6.706], [3.029, 1.36, 7.944], [8.041, 6.277, 0.533], [10.394, 0.013, 9.159], [1.631, 4.453, 8.034], [6.75, 8.907, 5.444], [1.168, 1.799, 9.95], [7.433, 3.82, 0.817], [1.561, 5.019, 2.162], [2.007, 9.159, 4.905], [2.13, 5.207, 5.807], [0.527, 7.855, 10.545], [10.033, 3.095, 7.268], [5.214, 7.005, 3.955], [7.778, 4.114, 5.965], [5.427, 5.428, 9.094], [9.81, 8.756, 5.332], [9.691, 7.733, 8.68], [1.415, 1.784, 4.906], [8.798, 5.421, 2.698], [10.236, 0.297, 6.331], [8.429, 9.106, 0.237], [6.74, 0.319, 9.527], [0.188, 9.105, 2.626], [3.886, 4.953, 7.334], [10.103, 4.427, 4.502], [6.381, 6.526, 7.223], [9.009, 0.229, 4.356], [4.835, 2.331, 2.932], [5.447, 9.247, 0.929], [7.655, 6.416, 4.901], [3.126, 2.89, 1.428], [5.946, 0.134, 7.366], [3.608, 4.352, 3.267], [3.333, 6.558, 2.593], [7.135, 2.557, 7.654], [9.211, 1.988, 9.843], [0.517, 6.757, 3.971], [2.196, 9.97, 0.622], [2.243, 9.535, 8.668], [6.445, 4.555, 3.504], [6.333, 0.742, 4.395], [0.223, 2.551, 2.993], [4.064, 0.885, 10.275], [10.135, 4.039, 0.913], [3.862, 3.744, 9.421], [10.233, 0.679, 0.901], [7.959, 9.517, 7.985], [5.556, 6.471, 1.648], [8.087, 2.76, 3.723], [3.881, 9.421, 3.349], [3.422, 7.398, 10.381], [3.946, 10.118, 5.629], [8.752, 4.526, 8.843], [7.653, 8.648, 2.938], [0.231, 5.757, 9.511], [7.282, 0.56, 1.858], [1.892, 0.839, 2.78], [6.075, 7.649, 9.325]], "Y": [[1.804, 3.845, 10.481], [1.905, 0.082, 6.705], [9.83, 2.3, 5.244], [5.505, 5.35, 5.494], [8.795, 2.19, 1.559], [9.276, 7.672, 1.691], [4.022, 0.39, 1.8], [8.397, 7.516, 6.771], [4.982, 1.827, 8.678]]}}, "structure_relaxed_by_dft": {"cubic_cell_side_angstrom": 10.567, "positions_angstrom": {"Al": [[8.718, 2.829, 8.405], [7.513, 10.354, 3.473], [8.757, 4.763, 10.561], [0.933, 10.413, 1.724], [10.487, 4.415, 2.663], [2.49, 0.547, 9.564], [0.486, 5.694, 5.262], [5.095, 7.654, 0.201], [8.193, 4.727, 4.273], [0.573, 8.459, 4.182], [7.065, 5.245, 1.803], [10.386, 4.785, 7.929], [2.189, 8.501, 10.147], [6.98, 9.973, 0.523], [6.256, 2.582, 3.951], [9.233, 9.328, 9.266], [5.677, 10.274, 5.692], [6.836, 7.752, 4.151]], "B": [[1.264, 1.774, 3.556], [6.901, 10.285, 8.283], [10.404, 1.109, 10.042], [2.749, 5.332, 2.742], [3.848, 3.248, 2.507], [9.609, 10.133, 5.415], [4.358, 4.723, 8.617], [0.008, 7.047, 9.544], [3.285, 9.512, 4.557], [2.481, 4.85, 6.994], [4.692, 6.687, 2.721], [5.961, 6.593, 8.488], [6.886, 3.213, 6.467]], "O": [[5.719, 3.017, 5.719], [10.108, 6.013, 6.691], [3.044, 1.327, 7.963], [8.059, 6.274, 0.542], [10.399, 0.005, 9.154], [1.636, 4.435, 7.956], [6.765, 8.939, 5.392], [1.184, 1.791, 9.951], [7.426, 3.806, 0.806], [1.529, 5.042, 2.248], [1.973, 9.163, 4.927], [2.129, 5.282, 5.754], [0.553, 7.815, 0.006], [10.017, 3.095, 7.263], [5.228, 7.016, 3.941], [7.734, 4.143, 5.97], [5.426, 5.431, 9.055], [9.787, 8.761, 5.362], [9.719, 7.712, 8.688], [1.415, 1.765, 4.904], [8.788, 5.37, 2.689], [10.205, 0.316, 6.355], [8.462, 9.09, 0.251], [6.743, 0.277, 9.537], [0.184, 9.156, 2.644], [3.888, 4.975, 7.284], [10.087, 4.424, 4.507], [6.341, 6.551, 7.172], [8.965, 0.236, 4.382], [4.823, 2.348, 2.913], [5.466, 9.21, 0.948], [7.682, 6.419, 4.88], [3.15, 3.027, 1.397], [5.965, 0.126, 7.361], [3.6, 4.367, 3.332], [3.337, 6.557, 2.59], [7.111, 2.572, 7.662], [9.21, 1.99, 9.832], [0.429, 6.794, 3.943], [2.217, 9.953, 0.63], [2.259, 9.504, 8.687], [6.43, 4.556, 3.49], [6.28, 0.742, 4.373], [0.201, 2.544, 3.004], [4.069, 0.906, 10.314], [10.142, 4.032, 0.905], [3.865, 3.73, 9.357], [10.242, 0.688, 0.904], [7.974, 9.484, 7.984], [5.56, 6.459, 1.636], [8.065, 2.759, 3.745], [3.849, 9.406, 3.366], [3.447, 7.369, 10.371], [3.933, 10.081, 5.661], [8.763, 4.537, 8.84], [7.67, 8.637, 2.92], [0.284, 5.729, 9.486], [7.266, 0.544, 1.869], [1.932, 0.895, 2.739], [6.089, 7.652, 9.303]], "Y": [[1.806, 3.841, 10.443], [1.879, 0.078, 6.744], [9.822, 2.289, 5.243], [5.456, 5.347, 5.464], [8.783, 2.176, 1.562], [9.321, 7.644, 1.723], [4.086, 0.364, 1.828], [8.394, 7.487, 6.776], [4.992, 1.807, 8.691]]}}, "run_times": ["melt and quench on the learned potential PET-MAD-S 1.6 (with VASP's single points, to correct its pressure), 6 runs (100 atoms): 7,462 to 7,726 s each on 4 vCPUs (AMD EPYC).", "r²SCAN+rVV10 relaxation in VASP, 6 runs (100 atoms): 252 to 440 s each on 16 vCPUs (AMD EPYC).", "r²SCAN response to a field in VASP, 4 runs (100 atoms): 1,073 to 1,532 s each on 16 vCPUs (AMD EPYC, Intel Xeon).", "r²SCAN+rVV10 force constants in VASP, 4 runs (100 atoms): 244 to 548 s each on 16 vCPUs (AMD EPYC, Intel Xeon).", "r²SCAN+rVV10 elastic constants in VASP, 5 runs (100 atoms): 565 to 1,120 s each on 16 vCPUs (AMD EPYC, Intel Xeon).", "HSE06 levels in VASP, 4 runs (100 atoms): 105 to 192 s each on 16 vCPUs (AMD EPYC, Intel Xeon).", "r²SCAN optical spectrum in VASP, 4 runs (100 atoms): 488 to 763 s each on 16 vCPUs (AMD EPYC).", "r²SCAN+rVV10 elastic constants in VASP, with no result: 696 s on 16 vCPUs (Intel Xeon)."]}